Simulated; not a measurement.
{"formula": "ScOs2", "space_group": "P6_3/mmc", "property": "electric field gradients and quadrupole couplings", "method": {"name": "r²SCAN", "program": "dft", "known_error": "These runs use's own PAW data, which differ from the ground state's."}, "notes": ["The gradients are for atoms at rest. Vzz is the tensor's principal value of largest size. A coupling is the size of eQVzz/h, for the isotope's tabulated quadrupole moment Q (Stone, IAEA, INDC(NDS)-0833, 2021). A site's number counts its element's sites in the structure's order.", "Spin–orbit coupling is left out, which can move the gradients at and beside Os. In our tests it moved some heavy elements' by next to nothing, and Bi's in Bi₂Se₃ by over half."], "caution": "Some of these results are doubtful; see the notes after them.", "values": {"sites": {"Sc": {"Vzz_1e21_V_per_m2": -0.13, "asymmetry": 0.0, "isotope": "45Sc", "quadrupole_coupling_size_MHz": 0.666, "highest_NQR_line_MHz": 0.143}, "Os1": {"Vzz_1e21_V_per_m2": -22.5, "asymmetry": 0.0, "Vzz_axis": "along c", "isotope": "189Os", "quadrupole_coupling_size_MHz": 467, "highest_NQR_line_MHz": 234}, "Os2": {"Vzz_1e21_V_per_m2": -14.2, "asymmetry": 0.45, "Vzz_axis": "at right angles to c", "isotope": "189Os", "quadrupole_coupling_size_MHz": 296, "highest_NQR_line_MHz": 153}}}, "structure": {"cell": {"a": 5.185, "c": 8.512}, "sites": [["Sc", "4f", "1/3", "2/3", 0.0671], ["Os", "2a", 0, 0, 0], ["Os", "6h", 0.8265, 0.653, 0.25]], "relaxed_in": "r²SCAN", "starting_structure": "a calculated one from the Materials Project"}, "ground_state": {"method": "r²SCAN", "program": "dft", "energy_above_hull_meV_per_atom": 0, "magnetic_order": "none"}, "notes_on_the_results": {"notes": ["By Löwdin's projections in the DFT code, Os1's d orbitals hold 7.01 electrons, and dxy + dx²−y² − (dxz + dyz)/2 − dz² is +0.18, with z along the axis of Vzz; Os2's d orbitals hold 6.98 electrons, and dxy + dx²−y² − (dxz + dyz)/2 − dz² is +0.21, with z along the axis of Vzz. These counts move charge from anions to cations, so they compare only between sites with like neighbours, and to about 0.03 electron. A positive imbalance makes Vzz more positive, but uneven p orbitals, which aren't counted, often outweigh it.", "At Sc, a coarser mesh of k-points may change the gradient by up to a quarter, or by 0.04 × 10²¹ V/m² where it is small.", "We haven't compared a gradient at Os1 and Os2 with measurement, so the known error doesn't cover it.", "The remaining notes are on the crystal's structure and ground state.", "Learned potentials relaxed some other structures of this formula and put them higher, and DFT didn't calculate them, so one may still be lower."]}, "run_times": {"this_property": ["r²SCAN single point with electric field gradients (12 atoms, 1,152 k-points): 57 s on 4 vCPUs (Intel Xeon).", "r²SCAN single point with electric field gradients on a coarser k-mesh as a check (12 atoms, 600 k-points): 47 s on 4 vCPUs (Intel Xeon).", "r²SCAN single point (12 atoms, 600 k-points): 27 s on 4 vCPUs (AMD EPYC).", "Together these used 8.7 vCPU-minutes."]}}